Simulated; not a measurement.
{"formula": "La2MoO6", "space_group": "C2/c", "property": "large polarons", "method": {"name": "r²SCAN, by Fröhlich's model and Feynman's solution of it, from the band masses, the Born charges and the vibrations at Γ", "program": "dft", "known_error": "In our tests on six simple semiconductors and halides, the electrons' coupling lay within 20% of the value that follows from measurements in five (listed by Devreese, arXiv:cond-mat/0004497) and was half of it in CuCl (whose measured phonon we took from memory), and holes, edges of d or f bands and compounds of Pb, Bi or Po weren't tested."}, "notes": ["Masses are in electron masses, at the polar phonons' energy from each band edge, and α is the Fröhlich coupling. The model leaves out short-range forces, which can trap a carrier whatever its α.", "Here k is in the reciprocal vectors of the cell that is given.", "The remaining notes are on the crystal's structure and ground state.", "The gap in r²SCAN is typically 20 to 30% too narrow, by our tests."], "caution": "Some of these results are doubtful; see the notes after them.", "values": {"electron_frohlich_coupling": null, "electron_polaron_binding_meV": null, "electron_polaron_mass_m_e": null, "hole_frohlich_coupling": 6.81, "hole_polaron_binding_meV": null, "hole_polaron_mass_m_e": null, "mean_longitudinal_polar_phonon_meV": 58}, "structure": {"cell": {"a": 17.03, "b": 11.637, "c": 5.641, "beta": 107.99}, "sites": [["La", "4e", 0, 0.1132, 0.25], ["La", "4e", 0, 0.6324, 0.25], ["La", "8f", 0.1722, 0.1166, 0.8853], ["Mo", "8f", 0.1533, 0.3561, 0.4414], ["O", "8f", 0.0753, 0.2402, 0.5894], ["O", "8f", 0.0823, 0.4619, 0.4818], ["O", "8f", 0.0932, 0.0144, 0.0785], ["O", "8f", 0.1075, 0.2784, 0.1528], ["O", "8f", 0.2262, 0.2987, 0.7243], ["O", "8f", 0.2284, 0.4432, 0.3626]], "relaxed_in": "r²SCAN", "starting_structure": "a guess, made by putting other elements into another crystal's structure, and relaxing or resizing it with learned potentials"}, "ground_state": {"method": "r²SCAN", "program": "dft", "energy_above_hull_meV_per_atom": 0, "magnetic_order": "none"}, "notes_on_the_results": {"notes": ["ε∞ is 4.37 and ε₀ is 18.9, and 1/ε∞ − 1/ε₀, as a mean over directions, is 0.175. The longitudinal polar modes that screen most lie between 25 and 106 meV. One mean stands for them only roughly.", "Electrons, at the zone-boundary point k = (0.5, 0.5, −0.5): the conductivity mass is 1.6, and α uses ⟨√m⟩² = 9.2. Summed over the polar modes, α is 8.39, and with a mean phonon of 59 meV the length √(ħ/2mω) is 2.7 Å. The polaron is bound by 606 meV, and its mass is 13. With the band's anisotropy, the coupling is taken to add to the polaron's mass as α = 6.25 would in a round band. By direction and band, the masses run from about 3.4 to 37 or more, so one mass stands for them only roughly. The polaron's binding and mass are unsure, since so strongly coupled a carrier may well trap itself and hop, which a large polaron's model doesn't describe. None of these numbers for the electrons counts as a value, since in some directions their band turns back short of the energy at which its mass is fitted, which can make the conductivity mass several times too light, and since in r²SCAN another valley at the zone-boundary point k = (1, 0, 0), or a flat stretch of the band, lies within 0.05 eV of their edge, and the model leaves that out.", "Holes, at Γ: the conductivity mass is 2.9, and α uses ⟨√m⟩² = 6.1. Summed over the polar modes, α is 6.81, and with a mean phonon of 59 meV the length √(ħ/2mω) is 3.3 Å. The polaron is bound by 459 meV, and its mass is 460. With the band's anisotropy, the coupling is taken to add to the polaron's mass as α = 10.74 would in a round band. By direction and band, the masses run from about 1.3 to 36 or more, so one mass stands for them only roughly. The polaron's binding and mass count as no value, since so strongly coupled a carrier may well trap itself and hop, which a large polaron's model doesn't describe."]}, "run_times": {"this_property": ["r²SCAN DFPT Γ-point phonons, permittivity and Born charges with their ground state (36 atoms, 36 k-points, further k-points of its own for the field's response): 5.5 min on 16 vCPUs (Intel Xeon).", "r²SCAN single point with band energies, 4 runs (36 atoms, 24 k-points): from 7 s (bands at 5 k-points) to 2.4 min (bands at 189 k-points) on 16 vCPUs, summing to 4.2 min.", "Together these used 2.6 vCPU-hours."]}}